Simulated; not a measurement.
{"formula": "CsLiPaSe3", "space_group": "Cmcm", "property": "relaxed structure and formation energy", "method": {"name": "r²SCAN+rVV10", "program": "dft", "known_error": "On compounds of Pa to Cm in our tests, with or without rVV10, it missed over 50 measured formation enthalpies by 0.07 to 0.08 eV per atom and 147 volumes by 2.2% on average. Its competing phases and elements may have used any of our builds. Put on one zero, their energies agreed within 0.13 meV per atom in nine of ten, but about one magnetic run in fifty ended in another state."}, "notes": ["A learned potential took the relaxation's first steps, and DFT finished it. No distortion of lower symmetry was looked for, except any that an order of spins or orbitals brings, so the crystal may be unstable against one.", "The values with spin–orbit coupling rest on a further run, with no atom moved and the spins started along c. All the others leave it out. With Pa to Cm we haven't tested the coupling's effect on the formation energy against measurement, and it can differ much between functionals and between programs.", "The hull is built from a list of measured and predicted phases of these elements, in the same method. Most of those were relaxed by a learned potential and then loosely by DFT, which in a few left the potential's cell as it was.", "In our tests the cohesive energies of Th to Cm missed by up to 1 eV per atom.", "A label such as Se1 counts that element's sites, in the structure's order.", "The formation energy is relative to bcc Cs, bcc Li, tetragonal Pa and trigonal Se.", "Our list of phases has no other structure of this formula, so none was compared.", "Few compounds of Pa have been made, so a missing competing phase is likelier than usual.", "A partly filled 5f shell has several states in r²SCAN, and a calculation can end in one that is up to 0.1 eV per atom above the lowest, with another gap and another ranking of the magnetic orders.", "The moments on protactinium are the spins alone, without the orbital moment, which opposes the spin and is usually as large or larger. The real moments on protactinium, and their order, may be quite different, or they may vanish.", "Protactinium has no stable isotope, so this crystal is radioactive.", "Its gap is called direct or indirect in the zone of the magnetic cell, which is twice as large as the crystal's primitive cell and folds its bands. r²SCAN puts the filled 5f levels of protactinium too high and the empty ones too low, so the real gap may be much wider than r²SCAN's.", "With spin–orbit coupling a gap in r²SCAN+rVV10 is usually too narrow, so it needn't be nearer the real one than the gap without.", "r²SCAN+rVV10 can choose the wrong magnetic order, or give one to a crystal that really has none."], "caution": "Some of these results are doubtful; see the notes after them.", "structure": {"cell": {"a": 4.282, "b": 15.323, "c": 11.085}, "sites": [["Cs", "4c", 0, 0.2606, 0.25], ["Li", "4c", 0, 0.5406, 0.25], ["Pa", "4a", 0, 0, 0], ["Se", "4c", 0, 0.9512, 0.25], ["Se", "8f", 0, 0.3799, 0.5495]], "relaxed_in": "r²SCAN+rVV10", "before_relaxation": {"source": "a calculated one from the Open Quantum Materials Database", "space_group": "Cmcm", "cell": {"a": 4.285, "b": 15.731, "c": 11.079}, "sites": [["Cs", "4c", 0, 0.2609, 0.25], ["Li", "4c", 0, 0.5396, 0.25], ["Pa", "4a", 0, 0, 0], ["Se", "4c", 0, 0.9514, 0.25], ["Se", "8f", 0, 0.3826, 0.5478]]}}, "values": {"formation_energy_eV_per_atom": -1.65, "energy_above_hull_meV_per_atom": 0, "cohesive_energy_eV_per_atom": 4.54, "band_gap_eV": 0.88, "gap_is_direct": true, "least_direct_gap_eV": 0.88, "density_g_per_cm3": 5.55, "volume_Å3_per_atom": 30.3, "magnetic_order": "antiferromagnetic", "kind_of_order_is_decided_in_this_method": true, "net_moment_μB_per_formula_unit": 0.0, "formation_energy_with_spin_orbit_eV_per_atom": -1.648, "band_gap_with_spin_orbit_eV": 0.73, "dimensions_of_bonding": 3, "is_polar": false, "nearest_neighbours_Å": {"Li–Se": 2.53, "Pa–Se": 2.87, "Cs–Se": 3.62}, "neighbours": {"Cs": "8 Se (2 at 3.62, 4 at 3.76 and 2 at 3.79 Å)", "Li": "4 Se (2 at 2.53 and 2 at 2.54 Å) [LiSe₄ tetrahedron, angles 105 to 123°]", "Pa": "6 Se (2 at 2.87 and 4 at 2.88 Å) [PaSe₆ octahedron, angles 84 to 96°]", "Se1": "2 Li at 2.54 Å (115° apart), 2 Pa at 2.87 Å and 2 Cs at 3.62 Å", "Se2": "1 Li at 2.53 Å, 2 Pa at 2.88 Å and 3 Cs (2 at 3.76 and 1 at 3.79 Å)"}, "shortest_distances_of_other_pairs_Å": {"Li–Pa": 3.56, "Cs–Li": 3.99}, "lowest_mixture_of_other_formulas": [{"formula": "Cs2Li2PaSe4", "space_group": "C2/m", "share_of_atoms": 0.75, "formation_energy_eV_per_atom": -1.61, "structure_is_from": "Alexandria"}, {"formula": "PaSe2", "space_group": "Pnma", "share_of_atoms": 0.25, "formation_energy_eV_per_atom": -1.637, "structure_is_by_analogy": true}], "energy_above_that_mixture_meV_per_atom": -34}, "notes_on_the_results": {"notes": ["Through its 4 Se, Li shares edges with 4 Pa, and corners with 2 Li (Li–Se–Li 115°). Through its 6 Se, Pa shares edges with 4 Li and 2 Pa, and corners with 2 Pa (Pa–Se–Pa 150°). That count leaves out Cs.", "The relaxed crystal is itself among the listed phases, one from OQMD.", "Its band edges weren't searched for again with spin–orbit coupling, so its gap with that may be too wide."]}, "run_times": {"relaxation_and_ground_state": ["The learned potential PET-MAD, first guess at the structure, which DFT may not use (12 atoms): 12 s on 4 vCPUs (AMD EPYC).", "r²SCAN+rVV10 single point, 2 runs (12 atoms): 34 s (144 k-points, light settings) and 61 s (24 k-points, spin-polarised) on 4 vCPUs (Intel Xeon).", "r²SCAN+rVV10 single point, 12 runs (spin-polarised): from 10 s (12 atoms, 160 k-points, light settings) to 2.4 min (24 atoms, 96 k-points) on 16 vCPUs, summing to 9.6 min.", "r²SCAN+rVV10 relaxation, 3 runs (spin-polarised, 5 steps): from 17 s (12 atoms, 120 k-points) to 1.7 min (24 atoms, 60 k-points) on 16 vCPUs, summing to 3.0 min.", "r²SCAN+rVV10 single point, 7 runs (spin-polarised): from 46 s (12 atoms, 144 k-points, light settings) to 21 min (24 atoms, 60 k-points) on 16 vCPUs, summing to 55 min.", "r²SCAN+rVV10 relaxation, 3 runs (spin-polarised, 6 steps): from 3.5 min (12 atoms, 288 k-points) to 22 min (24 atoms, 40 k-points) on 16 vCPUs, summing to 37 min.", "r²SCAN+rVV10 relaxation (24 atoms, 32 k-points, spin-polarised, 6 steps): 17 min on 32 vCPUs (Intel Xeon).", "r²SCAN+rVV10 single point with band energies, 3 runs (24 atoms, spin-polarised): from 16 s (20 k-points, bands at 12 k-points) to 2.1 min (60 k-points, bands at 86 k-points) on 16 vCPUs, summing to 3.3 min.", "r²SCAN+rVV10+SOC single point with band energies (24 atoms, 20 k-points, bands at 12 k-points): 2.6 min on 16 vCPUs (Intel Xeon).", "Together these used 38 vCPU-hours."]}}